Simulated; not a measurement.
{"formula": "AgMgF3", "space_group": "R-3c", "property": "band gap", "method": {"name": "HSE06, without phonons or spin–orbit coupling, but for the values that name the coupling", "program": "dft", "known_error": "In our tests on ten ionic halides to which it gave 4 to 6 eV, HSE06 was 1.1 to 2.6 eV narrower than the measured band gap."}, "notes": ["HSE06's band edges were sought on its k-mesh, at points where the ground state's bands lie at or near their edges, and where its own levels pointed to a narrower gap. So a place that symmetry doesn't fix is usually taken from those bands, and is only rough.", "The change that spin–orbit coupling makes to the gap is from HSE06 made self-consistent with it.", "Coordinates of k are in the reciprocal axes of the conventional cell."], "caution": "The crystal's structure or ground state is in some doubt; see the notes after the results.", "values": {"band_gap_eV": 4.28, "gap_type": "indirect", "valence_top_at": "near k = (0, 0.52, 0.03)", "conduction_bottom_at": "Γ", "least_direct_gap_eV": 4.7, "least_direct_gap_at": "Γ", "band_gap_with_spin_orbit_eV": 4.14, "valence_top_with_spin_orbit_at": "near k = (0.06, 0.46, 0.98)", "least_direct_gap_with_spin_orbit_eV": 4.5}, "structure": {"cell": {"a": 5.527, "c": 13.507}, "sites": [["Ag", "6a", 0, 0, 0.25], ["Mg", "6b", 0, 0, 0], ["F", "18e", 0.4398, 0, 0.25]], "relaxed_in": "r²SCAN", "starting_structure": "a calculated one from the Materials Project"}, "ground_state": {"method": "r²SCAN", "program": "dft", "energy_above_hull_meV_per_atom": 0, "band_gap_eV": 2.76, "magnetic_order": "none"}, "notes_on_the_results": {"notes": ["The remaining notes are on the crystal's structure and ground state.", "Learned potentials relaxed some other structures of this formula and put them higher, and DFT didn't calculate them, so one may still be lower."]}, "run_times": {"this_property": ["HSE06 single point with band energies (10 atoms, 4×4×4 k-mesh, bands at 1 k-point): 11 s on 16 vCPUs (Intel Xeon).", "r²SCAN+SOC single point with band energies (10 atoms, 4×4×4 k-mesh, with a search for the band edges over many further k-points): 6 s on 16 vCPUs (AMD EPYC).", "HSE06+SOC single point with band energies (10 atoms, 4×4×4 k-mesh, bands at 2 k-points): 50 s on 16 vCPUs (AMD EPYC).", "Together these used 18 vCPU-minutes."]}}